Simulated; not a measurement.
{"formula": "RhAsS", "space_group": "Pca2_1", "property": "Seebeck coefficient against doping and temperature", "of": {"carriers": "holes"}, "method": {"name": "Boltzmann equation at a constant relaxation time, on r²SCAN's bands with spin–orbit coupling", "program": "The DFT code and BoltzTraP2 26.3.1", "known_error": "In our only tests with gaps over 1 eV in r²SCAN, on three oxides and TiCoSb, whose gaps reach 2.2 eV, it fell short of all 14 measured coefficients, typically by a third."}, "notes": ["BoltzTraP2 interpolated the bands from 575 k-points that symmetry leaves distinct, and misses further points near the edges by about 3 meV.", "Each mass is that of one parabolic band with as many holes and the same conductivity or Seebeck coefficient. Those are of the holes alone, and count the undoped crystal's own among them.", "The values without an axis are for grains of all orientations side by side.", "While one sign of carrier conducts, the coefficient depends on how the relaxation time changes with energy, and not on its length. The second set of values has scattering in proportion to the density of states, which in doped crystals missed measurements by more, nearly always falling short, and sometimes had the wrong sign.", "Doping only moves the Fermi level in the static crystal's bands, which is crude at 10²¹ per cm³. Phonon drag and polarons are left out, and whether the crystal can be so doped or so heated isn't calculated.", "The remaining notes are on the crystal's structure and ground state.", "The gap in r²SCAN is typically 20 to 30% too narrow, by our tests."], "caution": "Some of these results are doubtful; see the notes after them.", "structure": {"cell": {"a": 5.808, "b": 5.818, "c": 5.8}, "sites": [["Rh", "4a", 0.0001, 0.2469, 0], ["As", "4a", 0.1145, 0.6339, 0.1146], ["S", "4a", 0.1133, 0.1366, 0.3875]], "relaxed_in": "r²SCAN", "starting_structure": "a calculated one from the Open Quantum Materials Database"}, "values": {"net_doping_per_cm3": [1e+18, 1e+19, 1e+20, 1e+21], "seebeck_coefficient_microvolt_per_K": {"300 K": [610, 413, 224, 79], "600 K": [711, 513, 318, 144], "900 K": [751, 569, 372, 186]}, "seebeck_coefficient_with_scattering_by_density_of_states_microvolt_per_K": {"300 K": [517, 322, 150, 37], "600 K": [635, 437, 245, 84], "900 K": [679, 499, 304, 125]}, "seebeck_coefficient_by_axis_microvolt_per_K": {"a": {"300 K": [604, 407, 220, 83], "600 K": [712, 514, 319, 146], "900 K": [753, 571, 374, 188]}, "b": {"300 K": [601, 404, 216, 77], "600 K": [706, 508, 313, 142], "900 K": [751, 567, 370, 186]}, "c": {"300 K": [627, 430, 237, 78], "600 K": [716, 518, 321, 142], "900 K": [748, 570, 373, 185]}}, "conductivity_over_relaxation_time_1e18_per_ohm_m_s": {"300 K": [0.046, 0.46, 4.4, 34], "600 K": [0.036, 0.36, 3.5, 30], "900 K": [0.031, 0.3, 3.0, 27]}, "conductivity_over_relaxation_time_by_axis_1e18_per_ohm_m_s": {"a": {"300 K": [0.046, 0.46, 4.3, 33], "600 K": [0.035, 0.35, 3.5, 30], "900 K": [0.03, 0.29, 2.9, 26]}, "b": {"300 K": [0.051, 0.51, 4.8, 34], "600 K": [0.038, 0.38, 3.7, 31], "900 K": [0.031, 0.31, 3.0, 27]}, "c": {"300 K": [0.041, 0.41, 4.2, 34], "600 K": [0.036, 0.35, 3.5, 31], "900 K": [0.03, 0.3, 2.9, 27]}}, "undoped_seebeck_coefficient_microvolt_per_K": {"900 K": 149}, "undoped_seebeck_coefficient_with_scattering_by_density_of_states_microvolt_per_K": {"900 K": 73}, "undoped_seebeck_coefficient_by_axis_microvolt_per_K": {"a": {"900 K": 175}, "b": {"900 K": 237}, "c": {"900 K": 51}}, "undoped_conductivity_over_relaxation_time_1e18_per_ohm_m_s": {"900 K": 0.0056}, "undoped_conductivity_over_relaxation_time_by_axis_1e18_per_ohm_m_s": {"a": {"900 K": 0.0054}, "b": {"900 K": 0.0053}, "c": {"900 K": 0.0061}}, "undoped_carriers_of_each_sign_per_cm3": {"900 K": 1.1e+17}, "fermi_level_below_the_valence_band_top_eV": {"300 K": [-0.11, -0.05, 0.02, 0.13], "600 K": [-0.29, -0.17, -0.05, 0.1], "900 K": [-0.5, -0.32, -0.14, 0.06]}, "conductivity_mass_in_electron_masses": {"300 K": [0.61, 0.61, 0.64, 0.84], "600 K": [0.78, 0.78, 0.8, 0.93], "900 K": [0.94, 0.94, 0.95, 1.1]}, "seebeck_mass_in_electron_masses": {"300 K": [2.5, 2.5, 2.5, 2.8], "600 K": [2.7, 2.7, 2.7, 2.9], "900 K": [2.8, 2.8, 2.8, 2.8]}, "highest_power_factor_over_relaxation_time_1e10_W_per_m_K2_s": {"300 K": 25, "600 K": 63, "900 K": 92}, "doping_at_that_power_factor_per_cm3": {"300 K": 3e+20, "600 K": 9e+20, "900 K": 1e+21}, "seebeck_coefficient_at_that_power_factor_microvolt_per_K": {"300 K": 151, "600 K": 148, "900 K": 186}, "gap_of_these_bands_eV": 1.35}, "ground_state": {"method": "r²SCAN", "program": "dft", "energy_above_hull_meV_per_atom": 0, "magnetic_order": "none"}, "notes_on_the_results": {"notes": ["The undoped crystal's own electrons and holes change the coefficient by 10 μV/K or more up to 10¹⁸ per cm³ at 900 K, and the second set's often at heavier doping and lower temperature too. Those values hang on the gap, and on giving electrons and holes the same relaxation time. r²SCAN usually makes a gap too narrow. HSE06 gives these bands a gap of 1.83 eV.", "The bands have a gap of 1.35 eV, against a gap of 1.36 eV without spin–orbit coupling.", "Within 0.3 eV of their top, the valence bands have maxima at a point near k = (0.4, 0.39, 0) (4 valleys), at a point near k = (0.4, 0, 0.42) (4 valleys, in one spin–orbit branch, 0.02 eV lower), at a point near k = (0, 0.42, 0.38) (4 valleys, 0.03 eV lower), at a point near k = (0.42, 0, 0.4) (4 valleys, in one spin–orbit branch, 0.04 eV lower) and further off at other points. Here k is in the reciprocal axes of the conventional cell. Valleys with a barrier of under 15 meV between them count as one. Where the coupling parts the spins, a valley that is named for a point may lie beside it.", "The undoped values hang on the gap, and the coefficient above all on the assumption that electrons and holes have the same relaxation time. At 300 and 600 K the gap is too wide for the sums to give them.", "The highest power factor is sought among the dopings of 10¹⁷ to 10²¹ per cm³ that give the coefficient the carriers' own sign, and leave the Fermi level within 0.5 eV of the gap. At 900 K it is still rising at one of those limits."]}, "run_times": {"this_property": ["r²SCAN+SOC single point with band energies, 6 runs (12 atoms, 54 k-points): from 24 s (bands at 45 k-points) to 43 s (bands at 126 k-points) on 16 vCPUs (AMD EPYC), summing to 3.5 min.", "BoltzTraP2, band interpolation and Boltzmann transport (12 atoms, 24 bands, 575 irreducible k-points): 30 s on 4 vCPUs (AMD EPYC).", "BoltzTraP2, band interpolation and search for valleys (12 atoms, 24 bands, 575 irreducible k-points): 27 s on 4 vCPUs (AMD EPYC).", "Together these used 60 vCPU-minutes."]}}